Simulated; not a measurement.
{"film": "amorphous In–Ga–Zn oxide (In:Ga:Zn = 5:1:3)", "defect": "a proton", "series": "Protons in whole cells of amorphous In–Ga–Zn oxides, from film to film", "method": "Plane-wave PAW DFT in our DFT code, at the one k-point (¼, ¼, ¼) and at the film's own fixed lattice. r²SCAN found the structures, with the middle of a smooth cutoff at 330 eV in the searches and then at 540 eV. HSE06, DD-PBE0 and HISS are single points at those structures, at 510 eV. DD-PBE0 has 1/ε∞ = 0.255 of exact exchange, by the film's calculated ε∞, and HISS is a double range-separated hybrid. An even number of electrons was relaxed without spin, and then tested for a lower magnetic state in r²SCAN, but not in the hybrids. \"HSE06, relaxed\" has each structure converged again in HSE06. The search alone was at the k-point (½, ½, ½). A site is named by the metals about its O in the perfect film. The proton was relaxed from three starts on every O, and from more on the lower ones, with no anneal of the film. The hydride was relaxed in holes throughout the cell, and again about the lowest. A minimum or a hop wasn't kept if its atoms that move over 0.5 Å are 20 or more, and form a chain across the cell, and so join their own images. A glass can relax for good when it's disturbed. So at low or limiting minima the defect was undone and the film relaxed, and any gain of over 0.05 eV was added back there, and at each minimum that is nearer to that film than to the first. That test can miss a gain, so a low site may still owe some of its depth to one. It can also find a gain that a form hadn't taken, which puts that form too high. At −1, H was also searched throughout the cell as a hydroxyl beside two electrons that metals trap, mostly by drawing two metals together as the O between them made way. That search was at (¼, ¼, ¼), and passed over any form whose undoing left the glass itself lower. Each such form has its own correction for images. It had no hops, so how fast it arises is unknown. The table's energies are r²SCAN single points at 540 eV on the search's structures. An O's lowest minimum may also be one that the search for hops came upon, and the low sites were searched hardest. The cell's lowest were relaxed again at 540 eV. A linear fit of ours, of the hybrids' energies to interatomic distances, then picked any further minima of charge +1 that a hybrid might put under the lowest, and up to three of those were converged too. One was passed over if it lay in another relaxed film, or if its own or a neighbour's undoing showed a gain in r²SCAN, or by that fit one of over half its depth in a hybrid. No value is the fit's. A formation energy has the Fermi level at the same method's conduction edge, with the atoms at rest, counts O from ½O₂ and H from ½H₂, and has Kumagai and Oba's correction for a charge's images, as the mean over the cell's converged structures at that charge. The level is the Fermi level at which the lowest forms that were found at the two charges tie, wherever they lie in the cell. It's counted from that edge, so one in the gap is negative. Lengths, charges and harmonic wavenumbers are r²SCAN's. In, Ga and Zn count as bonded to O within 2.65, 2.35 and 2.5 Å, and to H within 2.45, 2.2 and 2.25. A bond to O is broken or made if it passes that by 0.15 Å on both sides.", "film's_making": "The film is modelled by 6 cubic, periodic and stoichiometric cells of 168 atoms, with no surface and no hydrogen of their own. A learned potential cooled each from a melt, at 10 K/ps from 1,900 to 700 K, at no pressure. 2 more of this film's cells were dropped for beginning to crystallise. r²SCAN relaxed the cells to zero pressure, though a cube keeps a shear stress of about 1 GPa, and aged them: it put a vacancy (neutral, and +2) or a proton at each O, or a hydride beside each metal atom, relaxed, undid that and relaxed again, and kept any form that was over 0.04 eV lower with no O–O or metal–metal bond. A wider search can still find lower ones. A sputtered or ALD film isn't made so, and its structure may differ.", "known_errors": "In six cells of different compositions, r²SCAN's search for the proton went on with more starts at every O and about 70% more hops, which lowered the lowest site in one, by 0.06 eV. An anneal by a learned potential, of 32 ps at up to 900 K, then led to a deeper site in two, by 0.12 and 0.18 eV (9 and 15% of the long-range barrier), or in all six, by up to 0.5, if changes that span the cell count. None of those cells was of lowered density. Some of a site's depth in a hybrid may be a gain of the film's that r²SCAN lacks. The remaining tests were of defects at single sites in such films. Forms in five compositions were relaxed again in cells eight times as large, in r²SCAN at the lower cutoff and with no new search. Some bare vacancies then gave their electrons to the band, and fell by 0.4 to 1.5 eV (30% of r²SCAN's gap or more), so the small cell can hold forms that a film wouldn't. They were all three neutral ones whose filled level lay within 0.3 eV of the conduction edge, three of 13 from there to 0.7, and seven of nine at +1 within 0.6, but none of 13 deeper forms. With electrons kept at the defect, 39 levels moved by 0.05 eV (root mean square; 4% of that gap), and 81 formation energies by 0.06, but 20 others, in which more than five atoms move over 0.5 Å, by 0.18 (15%). At the same structures, 16 r²SCAN levels differed in VASP by 0.04 eV, and 40 formation energies by 0.07 (root mean squares; 3 and 5% of the gap). From each method's conduction edge, 29 levels lay on average 0.57 eV higher in r²SCAN than in the RPA with G₀W₀'s edge, and 0.40 higher in HSE06 (19 and 14% of G₀W₀'s gap). DD-PBE0's and HISS's differed from the RPA's by 2 and 5% of it (root mean squares), though their gaps are 17% wider. Those tests were made before the hydroxyl was searched at −1. With about twice the starts its energy stayed within 0.05 eV at 17 of 24 sites, fell at six, by up to 0.3 eV (about 25% of r²SCAN's gap), and rose at one, by 0.4. A site then also starts from the whole cell's other minima, which lowered about one in eight, by a median of 0.3 eV and up to 1.2. Others may be missed by as much. In cells eight times as large, 20 forms with two electrons trapped beside one H were relaxed again too. Five of the nine whose filled level lay over r²SCAN's conduction edge or within 0.3 eV of it gave them to the band, but none of 11 deeper ones. With their electrons kept, their levels moved by 0.05 eV (root mean square; 3% of r²SCAN's gap). With the hydroxyl, 13 r²SCAN levels differed in VASP by 0.02 eV (2% of the gap), and 11 lay on average 0.57 eV over the RPA's, HSE06's 0.36 over, DD-PBE0's 0.04 under and HISS's 0.06 over (19, 12, 1 and 2% of G₀W₀'s gap). The correction for images puts its whole charge at the H, which by a model of two point charges lowers its level by about 0.02 eV.", "lab_check": "We found no measured thermodynamic level or formation energy of this defect in an amorphous film, so those and their trends with composition are unchecked. r²SCAN and HSE06 make H a shallow donor in crystalline ZnO, In₂O₃ and β-Ga₂O₃, as H or muonium is observed to be, while DD-PBE0 and HISS put its (+1/−1) level 0.3 eV under β-Ga₂O₃'s conduction edge. In dense amorphous InGaZnO₄ each method makes the lowest H⁺ stabler than the lowest H⁻ up to the conduction edge, in all eight cells, and in HSE06 no neutral atom was stable at any of 58 sites, as measured carriers and muons imply. A hydroxyl beside two trapped electrons, which was searched after that check, is stabler than the cell's lowest H⁺ at the edge in one of them in DD-PBE0 and HISS, and in none in r²SCAN or HSE06. With no bar set, H⁻'s filled level there (at the 50 or so sites where it stood out from the valence band) was on average 27% shallower in HSE06 than a measured state that grows with H but may be OH's, and 3 to 6% deeper in HISS and DD-PBE0. Five of hydrogen's harmonic wavenumbers in crystalline ZnO and In₂O₃ were 5.3% from measured ones in r²SCAN (root mean square, with the stretches' anharmonicity taken out), which just misses our bar of 5%. HSE06's gap of amorphous InGaZnO₄ is 21% under measured ones, and DD-PBE0's and HISS's are 8 to 9% over.", "cell": {"name": "cell 3", "atoms": "In40 Ga8 Zn24 O96", "side_Å": 12.96, "film's_density_g/cm³": 6.31, "defects_per_cm³": "5e+20"}, "table_in_r²SCAN": {"columns": "the O and its metals; and at its lowest minimum, H's distances to that O and to the next in Å, the furthest move of an atom of the film in Å, and the energy. Energies are in eV, over the table's lowest.", "rows": ["72 In3Zn 0.986 1.70 1.1 1.16", "73 In3Zn 1.002 1.62 0.8 1.20", "74 InGaZn2 0.981 1.83 0.4 1.18", "75 In3Zn 0.972 2.00 0.8 1.17", "76 InZn3 0.970 2.72 1.2 1.35", "77 InZn3 1.008 1.63 0.6 0.11", "78 In2Ga 0.972 2.07 0.8 0.77", "79 In2Zn2 1.002 1.82 1.2 0.84", "80 In3Zn 0.971 2.14 1.2 0.78", "81 In3Zn 0.974 2.13 1.5 0.88", "82 In3 0.985 1.95 0.7 0.64", "83 In2Zn2 0.972 2.13 0.5 1.41", "84 In2Zn2 0.990 1.77 0.5 1.50", "85 In2Zn2 0.967 2.10 1.2 0.84", "86 In2Zn2 1.003 1.77 0.9 0.84", "87 In2GaZn 1.019 1.59 0.6 0.84", "88 In3 0.971 2.18 0.2 0.62", "89 In3Zn 0.989 1.96 1.2 0.65", "90 In2Ga 0.999 1.72 0.9 0.62", "91 In2GaZn 1.001 1.71 0.8 0.43", "92 In2Zn 0.969 2.30 0.3 0.82", "93 In3Zn 0.979 1.99 0.3 1.02", "94 InGaZn 0.985 1.97 0.3 0.91", "95 In2Zn2 0.989 1.73 0.8 0.65", "96 InZn3 0.993 1.67 1.1 0.89", "97 In4 0.981 1.88 0.6 0.94", "98 Ga2Zn 0.996 1.79 0.4 0.91", "99 In3Ga 1.023 1.55 0.7 1.34", "100 In2GaZn 0.977 2.24 0.6 0.88", "101 In2Zn2 0.971 2.31 0.9 0.51", "102 In3 0.969 2.04 0.8 0.31", "103 In2GaZn 0.992 1.80 0.6 1.72", "104 In3Zn 1.000 1.75 0.3 1.02", "105 GaZn2 0.984 1.92 1.2 0.65", "106 GaZn2 0.972 2.62 0.2 0.98", "107 In4 0.975 2.08 0.4 1.33", "108 In2GaZn 1.038 1.41 0.7 1.10", "109 In4 0.969 2.23 1.1 1.42", "110 In2Zn2 0.973 2.08 1.4 1.01", "111 In4 1.016 1.52 0.4 1.35", "112 In4 0.999 1.72 0.4 0.94", "113 InZn3 0.971 2.21 0.8 0.80", "114 In3Zn 0.983 1.88 0.6 0.52", "115 In2Ga2 0.991 1.80 0.6 1.28", "116 In2Zn 0.983 2.02 1.2 0.30", "117 InGa2 0.985 1.85 1.2 0.70", "118 In2Zn2 0.968 2.57 0.8 1.17", "119 In4 1.005 1.68 0.3 1.55", "120 In4 1.016 1.60 0.4 1.20", "121 In4 0.982 1.97 0.3 1.87", "122 In3 0.999 1.68 0.3 0.34", "123 In2Ga 0.989 1.71 0.6 0.68", "124 In2GaZn 0.993 1.78 0.5 1.18", "125 In4 0.993 1.72 0.4 1.15", "126 In2Zn2 0.992 1.76 1.0 1.22", "127 In2Ga 1.063 1.44 0.5 0.63", "128 In4 0.968 2.16 0.2 1.34", "129 InGaZn2 1.013 1.62 0.6 1.07", "130 In2Ga 0.996 1.74 0.5 1.32", "131 In3Zn 1.000 1.63 0.8 0.58", "132 In3Zn 0.991 1.73 0.5 0.95", "133 In2GaZn 0.991 1.84 0.6 0.79", "134 In2Zn2 0.970 2.56 0.5 1.28", "135 InZn2 0.969 2.46 1.5 0.00", "136 In3Zn 0.972 2.38 0.8 0.74", "137 GaZn2 0.970 2.44 0.3 0.89", "138 In3 1.004 1.70 0.4 0.85", "139 InZn3 0.983 1.98 1.0 0.94", "140 In2Zn2 0.975 2.14 0.9 0.64", "141 In3Zn 0.974 2.31 0.3 1.20", "142 In3 0.989 1.92 0.4 0.41", "143 In2Ga 0.983 1.91 0.2 1.21", "145 In3Zn 1.014 1.66 0.7 1.39", "146 In2Zn2 0.979 1.93 0.7 0.40", "147 In2GaZn 0.982 1.87 1.2 0.85", "148 In2Zn 1.033 1.55 0.9 0.53", "149 InZn3 1.001 1.64 0.4 0.38", "150 In3Zn 0.984 1.94 0.8 0.90", "151 InGaZn 0.974 1.99 0.5 0.70", "152 In2Zn2 1.005 1.69 1.2 0.57", "153 Zn4 0.974 2.34 1.3 0.50", "154 InGaZn 0.984 1.99 0.4 0.67", "155 In3Zn 1.068 1.40 0.8 0.73", "156 In3 0.976 2.21 0.4 1.18", "157 InGaZn 1.007 1.70 0.9 1.02", "158 InGaZn 0.977 2.19 0.5 1.55", "159 In3Zn 1.036 1.48 0.7 0.98", "160 In2Ga 0.997 1.77 0.5 0.80", "161 In3Ga 0.987 2.02 0.4 1.75", "162 In2GaZn 0.987 1.78 0.5 1.31", "163 In4 0.984 1.92 0.9 0.53", "164 In3Ga 0.990 1.71 0.3 1.15", "165 In3 0.992 1.91 0.6 1.07", "166 InGaZn2 0.983 1.92 1.3 0.67", "167 In3 0.981 1.89 0.3 0.61"], "mean_eV": 0.92, "standard_deviation_eV": 0.36, "mean_by_metals_eV": {"In2Zn": "0.55 at 3 sites", "In3": "0.67 at 9 sites", "InZn3": "0.74 at 6 sites", "GaZn2": "0.84 at 3 sites", "In2Ga": "0.86 at 7 sites", "In2Zn2": "0.92 at 14 sites", "In3Zn": "0.93 at 17 sites", "InGaZn": "0.97 at 5 sites", "InGaZn2": "0.97 at 3 sites", "In2GaZn": "1.01 at 9 sites", "In4": "1.24 at 11 sites", "In3Ga": "1.41 at 3 sites"}}, "O_on_which_no_minimum_was_kept": {"In2Zn": 1}, "cell's_gap_eV": {"r²SCAN": 0.97, "HSE06": 2.04, "DD-PBE0": 2.78, "HISS": 2.94, "HSE06, relaxed": 2.08}, "lowest_at_charge_+1": [{"site": "O 135 (InZn2)", "its_metals_in_the_perfect_film_(and_how_many_O_each_has)": "Zn at 2.02 Å (4 O), Zn at 2.06 Å (4 O), In at 2.20 Å (6 O)", "hydrogen_is": "a hydroxyl", "hydrogen": [{"nearest_O_Å": 0.969, "next_O_Å": 2.46, "between_those_O_Å": 3.23, "nearest_O's_metals": "Zn at 2.25 Å (5 O), In at 2.33 Å (6 O), In at 2.48 Å (5 O)", "Bader_charge_e": 0.56}], "H's_wavenumbers_cm⁻¹": [3705, 771, 639], "film's_change": {"furthest_move": "Zn by 1.48 Å", "move_over_0.5_Å": "1 Zn", "bonds_broken": "2 Zn–O", "bonds_made": "1 In–O and 3 Zn–O"}, "atoms_within_3.5_Å_xyz": "H 0.00 0.00 0.00; O -0.12 -0.96 0.06; O 0.06 1.70 -1.77; Zn -1.56 0.68 -1.98; O 2.08 1.85 -0.03; In -0.47 -1.53 2.28; Zn -2.17 -1.74 -0.43; In 0.54 -1.87 -2.16; O -2.89 0.15 -0.58; Ga 0.37 2.94 -0.42; O 1.68 -0.78 2.37; O -0.45 2.73 1.22; Zn 2.56 0.53 -1.54; O -1.40 -1.24 -2.45; Zn 2.13 -2.25 0.83; In 2.87 0.59 1.45; Zn -2.94 0.84 1.17; O -2.03 -0.05 2.57; O 3.23 -0.84 -0.16", "formation_energy_eV": {"r²SCAN": -1.52, "HSE06": -1.41, "DD-PBE0": -1.1, "HISS": -1.12, "HSE06, relaxed": -1.35}}, {"site": "O 135 (InZn2)", "its_metals_in_the_perfect_film_(and_how_many_O_each_has)": "Zn at 2.02 Å (4 O), Zn at 2.06 Å (4 O), In at 2.20 Å (6 O)", "hydrogen_is": "a hydroxyl", "hydrogen": [{"nearest_O_Å": 0.968, "next_O_Å": 2.52, "between_those_O_Å": 3.29, "nearest_O's_metals": "In at 2.36 Å (6 O), In at 2.38 Å (5 O)", "Bader_charge_e": 0.55}], "H's_wavenumbers_cm⁻¹": [3705, 811, 558], "film's_change": {"furthest_move": "Zn by 0.89 Å", "move_over_0.5_Å": "1 Zn", "bonds_broken": "1 Zn–O", "bonds_made": "1 Zn–O"}, "atoms_within_3.5_Å_xyz": "H 0.00 0.00 0.00; O -0.20 -0.95 0.06; O -0.09 1.78 -1.77; Zn -1.67 0.70 -1.96; O 1.92 1.88 -0.01; In 0.36 -1.82 -2.09; In -0.52 -1.50 2.33; Zn -2.34 1.26 1.09; O -2.90 0.23 -0.44; Zn 2.46 0.55 -1.52; O -0.73 2.62 1.19; O 1.59 -0.75 2.42; Ga 0.22 2.98 -0.41; Zn 2.06 -2.22 0.84; Zn -2.68 -1.68 0.10; In 2.74 0.63 1.48; O -1.39 -1.03 -2.75; O 3.15 -0.79 -0.13; O -2.10 0.01 2.54", "formation_energy_eV": {"r²SCAN": -1.49, "HSE06": -1.34, "DD-PBE0": -1.03, "HISS": -1.05, "HSE06, relaxed": -1.28}}, {"site": "O 135 (InZn2)", "its_metals_in_the_perfect_film_(and_how_many_O_each_has)": "Zn at 2.02 Å (4 O), Zn at 2.06 Å (4 O), In at 2.20 Å (6 O)", "hydrogen_is": "a hydroxyl", "hydrogen": [{"nearest_O_Å": 0.968, "next_O_Å": 2.5, "between_those_O_Å": 3.29, "nearest_O's_metals": "Zn at 2.22 Å (5 O), In at 2.38 Å (6 O), In at 2.46 Å (5 O)", "Bader_charge_e": 0.55}], "H's_wavenumbers_cm⁻¹": [3701, 757, 644], "film's_change": {"furthest_move": "Zn by 0.90 Å", "move_over_0.5_Å": "1 Zn", "bonds_broken": "1 Zn–O", "bonds_made": "2 Zn–O"}, "atoms_within_3.5_Å_xyz": "H 0.00 0.00 0.00; O -0.16 -0.95 0.08; O -0.02 1.76 -1.78; Zn -1.63 0.72 -1.99; O 1.95 1.87 0.01; Zn -2.22 -1.65 -0.32; In 0.47 -1.85 -2.12; In -0.54 -1.53 2.36; Zn -2.33 1.23 1.13; O -2.83 0.27 -0.46; O -0.70 2.61 1.20; Zn 2.50 0.55 -1.51; Ga 0.25 2.96 -0.40; O 1.59 -0.77 2.42; O -1.44 -1.18 -2.45; Zn 2.06 -2.23 0.87; In 2.76 0.62 1.49; O 3.16 -0.81 -0.12; O -2.08 0.01 2.58", "formation_energy_eV": {"r²SCAN": -1.47, "HSE06": -1.31, "DD-PBE0": -1.0, "HISS": -0.98, "HSE06, relaxed": -1.25}}], "lowest_H⁻_at_charge_−1,_from_157_starts": [{"hydrogen_is": "H on metal", "hydrogen": [{"nearest_O_Å": 2.485, "its_metals": "In at 1.78 Å (5 O), Zn at 1.86 Å (4 O)", "Bader_charge_e": -0.39}], "H's_wavenumbers_cm⁻¹": [1599, 905, 644], "film's_change": {"furthest_move": "O by 0.25 Å"}, "atoms_within_3.5_Å_xyz": "H 0.00 0.00 0.00; In -0.57 -1.39 -0.96; Zn -1.52 0.97 0.48; O 0.00 2.27 1.00; O 1.63 0.33 1.94; O -2.31 0.07 -1.09; O 1.82 0.83 -1.64; O -0.35 -2.26 1.27; In 1.97 1.86 0.18; Zn 0.33 -1.03 2.54; O -2.16 0.22 2.20; O -0.28 -0.76 -3.12; O 0.96 -2.93 -1.21", "formation_energy_eV": {"r²SCAN": 1.36, "HSE06": 1.22, "DD-PBE0": 0.89, "HISS": 0.82, "HSE06, relaxed": 1.18}}, {"hydrogen_is": "H on metal", "hydrogen": [{"nearest_O_Å": 2.55, "its_metals": "Zn at 1.81 Å (4 O), In at 1.87 Å (5 O)", "Bader_charge_e": -0.42}], "H's_wavenumbers_cm⁻¹": [1356, 1039, 647], "film's_change": {"furthest_move": "O by 0.32 Å", "bonds_made": "1 In–O"}, "atoms_within_3.5_Å_xyz": "H 0.00 0.00 0.00; Zn 0.24 -1.75 -0.38; In 1.37 0.58 1.12; O 1.36 -1.70 1.33; O 0.47 0.93 -2.40; O -1.88 -1.83 -0.26; O -1.98 1.66 -0.60; O 1.96 -1.44 -1.40; O 0.05 0.42 2.86; O 1.06 2.73 0.76; In -3.06 -0.05 -0.34; O 2.87 1.11 -0.32; In -0.98 3.00 0.53; In 1.62 2.52 -1.63; In -1.43 1.75 -2.65; Zn -1.92 0.68 2.85", "formation_energy_eV": {"r²SCAN": 1.42, "HSE06": 1.33, "DD-PBE0": 1.0, "HISS": 1.01, "HSE06, relaxed": 1.28}}], "level_(+1/−1)_with_H⁻_alone_at_−1,_from_the_conduction_edge_eV": {"r²SCAN": 1.44, "HSE06": 1.31, "DD-PBE0": 0.99, "HISS": 0.97, "HSE06, relaxed": 1.27}, "methods_agree_on_its_sign": true, "lowest_hydroxyls_beside_two_trapped_electrons_at_charge_−1,_from_402_starts": [{"hydrogen_is": "a hydroxyl", "hydrogen": [{"nearest_O_Å": 0.968, "next_O_Å": 2.28, "between_those_O_Å": 3.22, "nearest_O's_metals": "Zn at 2.15 Å (4 O), In at 2.22 Å (6 O), Zn at 2.33 Å (5 O)", "Bader_charge_e": 0.57}], "trapped_electrons": {"of_the_highest_filled_level": "In with 4 O has 27% (and gains 0.74 e)"}, "H's_wavenumbers_cm⁻¹": [3683, 677, 649], "film's_change": {"furthest_move": "O by 1.42 Å", "move_over_0.5_Å": "4 O and 1 Zn", "bonds_broken": "2 In–O and 1 Zn–O", "bonds_made": "1 In–O and 4 Zn–O"}, "atoms_within_3.5_Å_xyz": "H 0.00 0.00 0.00; O -0.78 -0.53 0.19; O 1.46 1.72 -0.35; Zn -2.23 0.95 0.78; O 1.36 -0.80 2.14; Zn 2.09 0.47 -1.82; In 2.41 0.73 1.26; In -0.93 -1.58 2.15; Zn 1.69 -2.22 0.56; O -0.42 1.79 -2.21; O 2.75 -0.84 -0.42; O -1.15 2.60 0.76; Ga -0.08 2.94 -0.80; Zn -2.01 0.74 -2.26; Zn -2.63 -1.67 -0.65; In 0.07 -1.94 -2.68; O -3.23 0.28 -0.75; O 0.79 -3.15 -1.10; O -1.82 -1.21 -2.64; O -2.59 -0.14 2.34", "formation_energy_eV": {"r²SCAN": 0.74, "HSE06": 0.73, "DD-PBE0": 0.45, "HISS": 0.73, "HSE06, relaxed": 0.65}, "notes": ["Here, in r²SCAN, HSE06 and HISS, the highest filled level lies over the conduction edge or within 0.3 eV of it, so in a larger cell the band may take its electrons.", "The film doesn't go back once this form is undone, but in r²SCAN stays 1.07 eV over where it began, which could hide a gain of its own."]}, {"hydrogen_is": "a hydroxyl", "hydrogen": [{"nearest_O_Å": 0.974, "next_O_Å": 1.82, "between_those_O_Å": 2.78, "nearest_O's_metals": "Zn at 1.97 Å (4 O), Zn at 2.30 Å (4 O), In at 2.54 Å (6 O)", "Bader_charge_e": 0.58}], "trapped_electrons": {"of_the_highest_filled_level": "In with 4 O has 24% (and gains 0.78 e), Zn with 4 O has 13% (and gains 0.22 e)", "closest_of_those_metals": "In–Zn at 2.55 Å, against 2.99 in the perfect film"}, "H's_wavenumbers_cm⁻¹": [3510, 952, 882], "film's_change": {"furthest_move": "O by 1.50 Å", "move_over_0.5_Å": "2 O", "bonds_broken": "4 In–O", "bonds_made": "2 In–O and 1 Zn–O"}, "atoms_within_3.5_Å_xyz": "H 0.00 0.00 0.00; O 0.76 0.59 -0.18; O -1.27 -1.31 -0.05; Zn 0.44 1.53 -1.88; Ga 0.18 -2.50 -0.25; Zn -2.19 0.00 -1.48; Zn 0.92 1.77 1.78; O 0.89 0.07 2.69; O 1.10 -1.96 -1.76; In -1.91 -1.07 1.91; O -0.80 0.27 -2.85; O 1.30 -2.40 1.20; O -2.48 1.63 -0.47; In 2.58 -0.64 -1.45; In -1.28 2.81 1.00; O -2.11 1.02 2.40; In 2.64 -0.83 2.05; O 2.49 1.44 -1.98", "formation_energy_eV": {"r²SCAN": 0.93, "HSE06": 0.76, "DD-PBE0": 0.45, "HISS": 0.58, "HSE06, relaxed": 0.72}, "notes": ["Here, in r²SCAN, the highest filled level lies over the conduction edge or within 0.3 eV of it, so in a larger cell the band may take its electrons."]}, {"hydrogen_is": "a hydroxyl", "hydrogen": [{"nearest_O_Å": 0.976, "next_O_Å": 2.0, "between_those_O_Å": 2.97, "nearest_O's_metals": "Zn at 2.02 Å (5 O), Zn at 2.05 Å (5 O), Zn at 2.43 Å (5 O)", "Bader_charge_e": 0.56}], "trapped_electrons": {"of_the_highest_filled_level": "In with 4 O has 22% (and gains 0.70 e), In with 4 O has 12% (and gains 0.40 e)", "closest_of_those_metals": "In–In at 2.73 Å, against 3.58 in the perfect film"}, "H's_wavenumbers_cm⁻¹": [3496, 1008, 790], "film's_change": {"furthest_move": "O by 1.54 Å", "move_over_0.5_Å": "3 O, 1 In and 1 Zn", "bonds_broken": "3 In–O and 1 Zn–O", "bonds_made": "1 In–O and 3 Zn–O"}, "atoms_within_3.5_Å_xyz": "H 0.00 0.00 0.00; O -0.44 -0.76 -0.44; O 0.79 1.63 0.84; Zn 1.15 -1.75 -1.18; Zn -1.55 0.95 -1.77; In -1.21 1.33 1.81; Zn 2.25 0.43 1.12; Zn -1.53 -1.94 0.82; O -1.77 1.98 -0.15; O -1.76 -0.58 2.32; O 2.82 -1.02 -0.17; O 0.02 2.06 -2.33; O 1.40 -0.52 -2.76; Zn 1.79 1.33 -2.32; In -0.16 3.36 -0.68", "formation_energy_eV": {"r²SCAN": 1.0, "HSE06": 0.81, "DD-PBE0": 0.49, "HISS": 0.57, "HSE06, relaxed": 0.78}, "notes": ["Here, in r²SCAN, the highest filled level lies over the conduction edge or within 0.3 eV of it, so in a larger cell the band may take its electrons.", "The film doesn't go back once this form is undone, but in r²SCAN stays 1.07 eV over where it began, which could hide a gain of its own."]}], "that_level_with_the_lower_of_H⁻_and_a_hydroxyl_beside_two_trapped_electrons_eV": {"r²SCAN": 1.13, "HSE06": 1.07, "DD-PBE0": 0.77, "HISS": 0.84, "HSE06, relaxed": 1.0}, "methods_agree_on_that_one's_sign": true, "note_on_it": "In r²SCAN and HSE06 it rests on a shallow trap, whose electrons the band may take in a larger cell.", "notes": ["The defect was undone at 46 minima of charge +1, and the film gained under 0.05 eV at each."], "run_times": ["rough r²SCAN relaxations of a search, in our DFT code, 181 runs (168 to 169 atoms): 135 to 3,038 s each on 4 vCPUs (AMD EPYC, Intel Xeon).", "r²SCAN single points at the search's sites, with the search for lower states, in our DFT code, 4 runs (169 atoms): 83 to 87 s each on one H200.", "r²SCAN relaxation and single point, in our DFT code, 8 runs (169 atoms): 12 to 16 s each on one H200.", "single points in HSE06, DD-PBE0, HISS, with the search for lower states, in our DFT code, 18 runs (168 to 169 atoms): 37 to 63 s each on one H200.", "HSE06 relaxation and single point, in our DFT code, 9 runs (168 to 169 atoms): 21 to 24 s each on one H200.", "r²SCAN relaxation and single point, in our DFT code, 6 runs (168 to 169 atoms): 177 to 493 s each on 8 vCPUs (AMD EPYC, Intel Xeon).", "rough r²SCAN relaxations of a search, in our DFT code (168 atoms): 79 s on 8 vCPUs (AMD EPYC).", "single points in r²SCAN, HSE06, DD-PBE0, HISS, with the search for lower states, in our DFT code (168 atoms): 120 s on one H200.", "single points in HSE06, with the search for lower states, in our DFT code (168 atoms): 35 s on one H200.", "the whole cell's rough r²SCAN force constants, by finite differences, in our DFT code, 15 runs (169 atoms): 117 to 147 s each on one H200.", "single points in HSE06, DD-PBE0, HISS, with the search for lower states, in our DFT code, 2 runs (169 atoms): 41 to 58 s each on one H100.", "r²SCAN saddle search and single point, in our DFT code, 10 runs (169 atoms): 13 to 20 s each on one H200.", "HSE06 saddle search and single point, in our DFT code, 10 runs (169 atoms): 27 to 38 s each on one H200.", "the whole cell's rough r²SCAN force constants, by finite differences, in our DFT code (169 atoms): 148 s on one H100.", "the molecule H₂ in each method, in our DFT code (2 atoms): 44 s on one H200.", "r²SCAN force constants by finite differences, in our DFT code, 8 runs (169 atoms): 10 to 15 s each on one H200.", "single points in HSE06, DD-PBE0, HISS, with the search for lower states, in our DFT code, 2 runs (169 atoms): 764 to 1,079 s each on 16 vCPUs (AMD EPYC, Intel Xeon).", "HSE06 relaxation and single point, in our DFT code, 3 runs (169 atoms): 726 to 1,268 s each on 16 vCPUs (AMD EPYC, Intel Xeon).", "r²SCAN force constants by finite differences, in our DFT code, 3 runs (169 atoms): 374 to 1,249 s each on 8 vCPUs (AMD EPYC, Intel Xeon)."]}